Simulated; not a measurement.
{"formula": "La2ZrS5", "space_group": "Pnma", "property": "Seebeck coefficient against doping and temperature", "of": {"carriers": "holes"}, "method": {"name": "Boltzmann equation at a constant relaxation time, on r²SCAN's bands with spin–orbit coupling", "program": "The DFT code and BoltzTraP2 26.3.1", "known_error": "In our only tests with gaps over 1 eV in r²SCAN, on three oxides and TiCoSb, whose gaps reach 2.2 eV, it fell short of all 14 measured coefficients, typically by a third. Our checks add no k-points between the lines that a note describes, so a value can occasionally be off by several times what they show, above all where many bands cross near an edge, as in a supercell."}, "notes": ["Each mass is that of one parabolic band with as many holes and the same conductivity or Seebeck coefficient.", "The values without an axis are for grains of all orientations side by side.", "While one sign of carrier conducts, the coefficient depends on how the relaxation time changes with energy, and not on its length. The second set of values has scattering in proportion to the density of states, which in doped crystals missed measurements by more, nearly always falling short, and sometimes had the wrong sign.", "Doping only moves the Fermi level in the static crystal's bands, which is crude at 10²¹ per cm³. Phonon drag and polarons are left out, and whether the crystal can be so doped or so heated isn't calculated.", "The remaining notes are on the crystal's structure and ground state.", "The gap in r²SCAN is typically 20 to 30% too narrow, by our tests."], "caution": "Some of these results are doubtful; see the notes after them.", "values": {"net_doping_per_cm3": [1e+18, 1e+19, 1e+20, 1e+21], "seebeck_coefficient_microvolt_per_K": {"300 K": [428, 236, 92, 46], "600 K": [541, 346, 175, 81], "900 K": [620, 424, 241, 108]}, "seebeck_coefficient_with_scattering_by_density_of_states_microvolt_per_K": {"300 K": [368, 178, 36, 2], "600 K": [461, 265, 91, 7], "900 K": [524, 327, 142, 19]}, "seebeck_coefficient_by_axis_microvolt_per_K": {"a": {"300 K": [434, 244, 99, 36], "600 K": [546, 351, 175, 56], "900 K": [615, 418, 231, 85]}, "b": {"300 K": [432, 241, 97, 51], "600 K": [551, 356, 185, 92], "900 K": [635, 439, 255, 119]}, "c": {"300 K": [422, 230, 83, 45], "600 K": [530, 334, 164, 78], "900 K": [609, 412, 230, 103]}}, "conductivity_over_relaxation_time_1e18_per_ohm_m_s": {"300 K": [0.045, 0.44, 3.6, 23], "600 K": [0.037, 0.36, 3.2, 22], "900 K": [0.03, 0.29, 2.7, 20]}, "conductivity_over_relaxation_time_by_axis_1e18_per_ohm_m_s": {"a": {"300 K": [0.024, 0.24, 2.1, 13], "600 K": [0.021, 0.2, 1.9, 11], "900 K": [0.017, 0.17, 1.6, 9.9]}, "b": {"300 K": [0.049, 0.48, 4.2, 30], "600 K": [0.042, 0.41, 3.8, 30], "900 K": [0.036, 0.36, 3.4, 27]}, "c": {"300 K": [0.063, 0.61, 4.6, 24], "600 K": [0.047, 0.46, 3.9, 24], "900 K": [0.036, 0.36, 3.3, 22]}}, "undoped_seebeck_coefficient_microvolt_per_K": {"600 K": 113, "900 K": 52}, "undoped_seebeck_coefficient_with_scattering_by_density_of_states_microvolt_per_K": {"600 K": 308, "900 K": 119}, "undoped_seebeck_coefficient_by_axis_microvolt_per_K": {"a": {"600 K": null, "900 K": null}, "b": {"600 K": 85, "900 K": 48}, "c": {"600 K": 273, "900 K": 148}}, "undoped_conductivity_over_relaxation_time_1e18_per_ohm_m_s": {"600 K": 3.8e-06, "900 K": 0.00067}, "undoped_conductivity_over_relaxation_time_by_axis_1e18_per_ohm_m_s": {"a": {"600 K": 2.6e-06, "900 K": 0.00045}, "b": {"600 K": 4.5e-06, "900 K": 0.00082}, "c": {"600 K": 4.5e-06, "900 K": 0.00075}}, "undoped_carriers_of_each_sign_per_cm3": {"600 K": 57000000000000.0, "900 K": 1.2e+16}, "fermi_level_below_the_valence_band_top_eV": {"300 K": [-0.06, 0.0, 0.11, 0.34], "600 K": [-0.19, -0.07, 0.07, 0.32], "900 K": [-0.36, -0.17, 0.02, 0.29]}, "conductivity_mass_in_electron_masses": {"300 K": [0.62, 0.64, 0.78, 1.2], "600 K": [0.77, 0.78, 0.88, 1.3], "900 K": [0.95, 0.96, 1.0, 1.4]}, "seebeck_mass_in_electron_masses": {"300 K": [0.6, 0.61, 0.7, 1.5], "600 K": [0.72, 0.73, 0.83, 1.4], "900 K": [0.89, 0.9, 0.97, 1.3]}, "highest_power_factor_over_relaxation_time_1e10_W_per_m_K2_s": {"300 K": 4.8, "600 K": 14, "900 K": 23}, "doping_at_that_power_factor_per_cm3": {"300 K": 1e+21, "600 K": 1e+21, "900 K": 7e+20}, "seebeck_coefficient_at_that_power_factor_microvolt_per_K": {"300 K": 46, "600 K": 82, "900 K": 125}, "with_a_coefficient_of_at_least_100_microvolt_per_K": {"highest_power_factor_over_relaxation_time_1e10_W_per_m_K2_s": {"300 K": 3.1, "600 K": 13}, "doping_at_that_power_factor_per_cm3": {"300 K": 5e+19, "600 K": 5e+20}, "seebeck_coefficient_at_that_power_factor_microvolt_per_K": {"300 K": 127, "600 K": 101}}, "gap_of_these_bands_eV": 1.41}, "structure": {"cell": {"a": 11.599, "b": 8.224, "c": 7.445}, "sites": [["La", "8d", 0.1724, 0.0013, 0.0529], ["Zr", "4c", 0.0093, 0.25, 0.5729], ["S", "4c", 0.0046, 0.25, 0.9417], ["S", "4c", 0.19, 0.25, 0.3576], ["S", "4c", 0.2932, 0.25, 0.8368], ["S", "8d", 0.0762, 0.5339, 0.6739]], "relaxed_in": "r²SCAN", "starting_structure": "a measured one from the Crystallography Open Database"}, "ground_state": {"method": "r²SCAN", "program": "dft", "energy_above_hull_meV_per_atom": 0, "magnetic_order": "none"}, "notes_on_the_results": {"notes": ["The bands have a gap of 1.41 eV, against a gap of 1.42 eV without spin–orbit coupling. r²SCAN puts empty f bands too low and filled ones too high, so these results would be unreliable if the narrow f bands of La lay near a band edge, which this calculation doesn't tell.", "Within 0.3 eV of their top, the valence bands have maxima at Γ (one valley).", "The sums count the calculated bands' states within 1.2 eV of the band edges, with BoltzTraP2's limit on the Fermi function's argument (fd._FD_XMAX) set to 60. For the second set, our script finds the mean squared velocity at each energy in bins of 0.005 meV, on up to eight randomly shifted k-meshes.", "BoltzTraP2 interpolated the bands from 227 k-points that symmetry leaves distinct, and misses further points near the edges by about 1 meV. The crystal's lattice planes lie up to 11.6 Å apart, so each k-point near a band edge was put on a line of 12 across the zone, at right angles to those planes. As a check, the sums were repeated with lines of half as many, and with a Fourier series that is smoother from one line to the next, each time with other random shifts. That changes the given tables of Seebeck coefficients and conductivities by 5% or less, with a coefficient's size taken as at least 86 μV/K and at most 500. Any that it changes by over 5%, or doesn't give, is null, as is an axis's coefficient wherever its conductivity is. So is any mass or power factor that rests on one, or itself changes by over 10%, or whose best doping isn't settled.", "The undoped values hang on the gap, and the coefficient above all on the assumption that electrons and holes have the same relaxation time. At 600 and 900 K they hold only for a perfect crystal, since a real one's defects can outnumber so few carriers. At 300 K so few carriers cross the gap that they aren't given.", "The highest power factor is sought among the dopings of 10¹⁷ to 10²¹ per cm³ that give the coefficient the carriers' own sign, and leave the Fermi level within 0.5 eV of the gap. At 300 K it is still rising at one of those limits. At 300 and 600 K its coefficient is under 100 μV/K in size, so the carriers' own conduction of heat would leave a poor thermoelectric."]}, "run_times": {"this_property": ["r²SCAN+SOC single point with band energies, 3 runs (32 atoms, 18 k-points): from 57 s (bands at 20 k-points) to 98 s (bands at 68 k-points) on 16 vCPUs, summing to 4.0 min.", "r²SCAN+SOC single point with band energies (32 atoms, 18 k-points, bands at 144 k-points): 11 min on 16 vCPUs (Intel Xeon).", "BoltzTraP2, band interpolation and Boltzmann transport, 3 runs (32 atoms, 24 bands): from 14 s (143 irreducible k-points) to 16 s (227 irreducible k-points) on 4 vCPUs (AMD EPYC), summing to 46 s.", "BoltzTraP2, band interpolation and search for valleys (32 atoms, 24 bands, 89 irreducible k-points): 2 s on 4 vCPUs (AMD EPYC).", "Together these used 4.0 vCPU-hours."]}}